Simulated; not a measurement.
{"formula": "Ba4Sn3O10", "space_group": "Cmce", "property": "relaxed structure and formation energy", "method": {"name": "r²SCAN", "program": "dft", "known_error": "On oxides and halides in our tests, it missed measured formation enthalpies by 0.07 eV per atom and volumes by 1% on average. Its competing phases and elements may have used one too. Put on one zero, their energies agreed within 0.13 meV per atom in nine of ten, but about one magnetic run in fifty ended in another state."}, "notes": ["A learned potential took the relaxation's first steps, and DFT finished it. No distortion of lower symmetry was looked for, except any that an order of spins or orbitals brings, so the crystal may be unstable against one.", "The values with spin–orbit coupling rest on a further run, with no atom moved. All the others leave it out.", "The hull is built from a list of measured and predicted phases of these elements, in the same method. Most of those were relaxed by a learned potential and then loosely by DFT, which in a few left the potential's cell as it was.", "A label such as Ba1 counts that element's sites, in the structure's order.", "The formation energy is relative to bcc Ba, grey Sn and O₂ molecules.", "The relaxed crystal is itself among the listed phases, one from the Materials Project.", "The gap in r²SCAN is typically 20 to 30% too narrow, by our tests."], "values": {"formation_energy_eV_per_atom": -2.446, "energy_above_hull_meV_per_atom": 80, "cohesive_energy_eV_per_atom": 5.17, "band_gap_eV": 3.7, "gap_is_direct": false, "least_direct_gap_eV": 3.75, "density_g_per_cm3": 6.37, "volume_Å3_per_atom": 16.35, "magnetic_order": "none", "formation_energy_with_spin_orbit_eV_per_atom": -2.442, "band_gap_with_spin_orbit_eV": 3.71, "least_direct_gap_with_spin_orbit_eV": 3.75, "dimensions_of_bonding": 3, "is_polar": false, "nearest_neighbours_Å": {"Sn–O": 1.97, "Ba–O": 2.52}, "neighbours": {"Ba1": "10 O (1 at 2.52 and 9 at 2.88 to 3.17 Å)", "Ba2": "10 O at 2.78 to 3.14 Å", "Sn1 and Sn2": "6 O at 1.97 to 2.24 Å [SnO₆ octahedron, uneven bonds, angles 79 to 101°]", "O1": "2 Sn at 2.01 Å (164° apart) and 4 Ba (2 at 2.88 and 2 at 3.14 Å)", "O2 and O4": "2 Sn at 2.06 to 2.24 Å (81 to 83° apart) and 4 Ba at 2.78 to 3.17 Å", "O3": "1 Sn at 1.97 Å and 4 Ba (1 at 2.52 and 3 at 3.08 Å)"}, "shortest_distances_of_other_pairs_Å": {"Sn–Sn": 2.81, "Ba–Sn": 3.5, "Ba–Ba": 4.0}, "lowest_mixture_of_other_formulas": [{"formula": "Ba3Sn2O7", "space_group": "I4/mmm", "share_of_atoms": 0.706, "formation_energy_eV_per_atom": -2.552, "structure_is_from": "the Materials Project"}, {"formula": "BaSnO3", "space_group": "Pm-3m", "share_of_atoms": 0.294, "formation_energy_eV_per_atom": -2.463, "structure_is_from": "the Materials Project"}], "energy_above_that_mixture_meV_per_atom": 79}, "structure": {"cell": {"a": 5.983, "b": 13.424, "c": 13.841}, "sites": [["Ba", "8f", 0, 0.032, 0.3573], ["Ba", "8f", 0, 0.2357, 0.114], ["Sn", "4a", 0, 0, 0], ["Sn", "8f", 0, 0.1353, 0.8452], ["O", "8e", 0.25, 0.3858, 0.25], ["O", "8f", 0, 0.0315, 0.1456], ["O", "8f", 0, 0.2181, 0.3362], ["O", "16g", 0.2271, 0.1116, 0.9622]], "relaxed_in": "r²SCAN", "before_relaxation": {"source": "a calculated one from the Materials Project", "space_group": "Cmce", "cell": {"a": 6.053, "b": 13.607, "c": 14.09}, "sites": [["Ba", "8f", 0, 0.0316, 0.3567], ["Ba", "8f", 0, 0.2371, 0.1088], ["Sn", "4a", 0, 0, 0], ["Sn", "8f", 0, 0.1354, 0.8454], ["O", "8e", 0.25, 0.3842, 0.25], ["O", "8f", 0, 0.0319, 0.1456], ["O", "8f", 0, 0.2182, 0.3441], ["O", "16g", 0.2286, 0.1107, 0.962]]}}, "notes_on_the_results": {"notes": ["Through its 10 O, Ba1 shares faces with 6 Ba and 5 Sn, edges with 2 Ba, and corners with 6 Ba and 4 Sn. Through its 10 O, Ba2 shares faces with 5 Ba and 4 Sn, edges with 4 Ba and 1 Sn, and corners with 6 Ba and 3 Sn. Through its 6 O, Sn1 shares faces with 6 Ba and 2 Sn, and corners with 6 Ba. Through its 6 O, Sn2 shares faces with 6 Ba and 1 Sn, an edge with 1 Ba, and corners with 4 Ba and 2 Sn (Sn–O–Sn 164°).", "The crystal lies 80 meV per atom above another structure of this formula, one from the Materials Project in space group I4/mmm. That structure has a formation energy of −2.526 eV per atom and 15.1 Å³ per atom, and is listed with 34 atoms in its primitive cell. On its own mesh of k-points, that structure's gap is 2.2 eV in r²SCAN.", "No moments survive from a start with parallel spins.", "The band gap is indirect, from a point near k = (0.52, 0, 0) to Γ. The least direct gap lies at Γ. Here k is in the reciprocal axes of the conventional cell."]}, "run_times": {"relaxation_and_ground_state": ["The learned potential PET-MAD, first guess at the structure, which DFT may not use (34 atoms): 18 s on 4 vCPUs (AMD EPYC).", "r²SCAN single point, 2 runs (34 atoms): 15 s (12 k-points) and 32 s (16 k-points, spin-polarised) on 4 vCPUs (AMD EPYC).", "r²SCAN single point (34 atoms, 80 k-points): 22 s on 16 vCPUs (AMD EPYC).", "r²SCAN relaxation (34 atoms, 16 k-points, 6 steps): 16 s on 16 vCPUs (AMD EPYC).", "r²SCAN single point with band energies, 3 runs (34 atoms, 16 k-points): from 10 s (bands at 15 k-points) to 24 s (bands at 56 k-points) on 16 vCPUs (AMD EPYC), summing to 48 s.", "r²SCAN+SOC single point with band energies (34 atoms, 12 k-points, bands at 10 k-points): 31 s on 16 vCPUs (AMD EPYC).", "Together these used 36 vCPU-minutes."]}}